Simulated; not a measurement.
{"formula": "Nb3V8Sn", "space_group": "P3m1", "property": "electric field gradients and quadrupole couplings", "method": {"name": "r²SCAN", "program": "dft", "known_error": "In our tests on 74 crystals, 83 quadrupole couplings of various elements lay typically 10% from the measured ones, and within 25% four times in five, though small ones can be far off."}, "notes": ["The gradients are for atoms at rest. Vzz is the tensor's principal value of largest size. A coupling is the size of eQVzz/h, for the isotope's tabulated quadrupole moment Q (Stone, IAEA, INDC(NDS)-0833, 2021). A site's number counts its element's sites in the structure's order.", "Spin–orbit coupling is left out, which can move the gradients at and beside Sn. In our tests it moved some heavy elements' by next to nothing, and Bi's in Bi₂Se₃ by over half."], "caution": "Some of these results are doubtful; see the notes after them.", "structure": {"cell": {"a": 5.034, "c": 8.303}, "sites": [["Nb", "1a", 0, 0, 0], ["Nb", "1a", 0, 0, 0.3697], ["Nb", "1b", "1/3", "2/3", 0.4909], ["V", "1c", "2/3", "1/3", 0.4343], ["V", "1c", "2/3", "1/3", 0.9391], ["V", "3d", 0.4988, 0.5012, 0.1856], ["V", "3d", 0.8361, 0.1639, 0.6769], ["Sn", "1b", "1/3", "2/3", 0.8683]], "relaxed_in": "r²SCAN", "starting_structure": "a calculated one from the Alexandria database"}, "values": {"sites": {"Nb1": {"Vzz_1e21_V_per_m2": -3.67, "asymmetry": 0.0, "Vzz_axis": "along c (towards a neighbouring Nb)", "isotope": "93Nb", "quadrupole_coupling_size_MHz": 28.4, "highest_NQR_line_MHz": 4.73}, "Nb2": {"Vzz_1e21_V_per_m2": -1.12, "asymmetry": 0.0, "Vzz_axis": "along c (towards a neighbouring Nb)", "isotope": "93Nb", "quadrupole_coupling_size_MHz": 8.66, "highest_NQR_line_MHz": 1.44}, "Nb3": {"Vzz_1e21_V_per_m2": 4.27, "asymmetry": 0.0, "Vzz_axis": "along c (towards a neighbouring Sn)", "isotope": "93Nb", "quadrupole_coupling_size_MHz": 33.0, "highest_NQR_line_MHz": 5.5}, "V1": {"Vzz_1e21_V_per_m2": 1.8, "asymmetry": 0.0, "isotope": "51V", "quadrupole_coupling_size_MHz": 2.26, "highest_NQR_line_MHz": 0.485}, "V2": {"Vzz_1e21_V_per_m2": -4.13, "asymmetry": 0.0, "isotope": "51V", "quadrupole_coupling_size_MHz": 5.19, "highest_NQR_line_MHz": 1.11}, "V3": {"Vzz_1e21_V_per_m2": 2.84, "asymmetry": 0.38, "isotope": "51V", "quadrupole_coupling_size_MHz": 3.57, "highest_NQR_line_MHz": 0.753}, "V4": {"Vzz_1e21_V_per_m2": -2.76, "asymmetry": 0.94, "isotope": "51V", "quadrupole_coupling_size_MHz": 3.47, "highest_NQR_line_MHz": 0.673}, "Sn": {"Vzz_1e21_V_per_m2": 1.12, "asymmetry": 0.0}}}, "ground_state": {"method": "r²SCAN", "program": "dft", "energy_above_hull_meV_per_atom": 53, "magnetic_order": "none"}, "notes_on_the_results": {"notes": ["By Löwdin's projections, Nb1's d orbitals hold 4.50 electrons, and dxy + dx²−y² − (dxz + dyz)/2 − dz² is +0.04, with z along the axis of Vzz; Nb2's d orbitals hold 4.33 electrons, and dxy + dx²−y² − (dxz + dyz)/2 − dz² is +0.02, with z along the axis of Vzz; Nb3's d orbitals hold 4.39 electrons, and dxy + dx²−y² − (dxz + dyz)/2 − dz² is +0.01, with z along the axis of Vzz. These counts move charge from anions to cations, so they compare only between sites with like neighbours, and to about 0.03 electron. A positive imbalance makes Vzz more positive, but uneven p orbitals, which aren't counted, often outweigh it.", "At V1, V2, V3, V4 and Sn, a coarser mesh of k-points may change the gradient by up to a quarter, or by 0.04 × 10²¹ V/m² where it is small.", "Where the asymmetry is near 1, Vzz's sign and axis say little."]}, "run_times": {"this_property": ["r²SCAN single point with electric field gradients (12 atoms, 1,352 k-points): 38 s on 16 vCPUs (AMD EPYC).", "r²SCAN single point with electric field gradients (12 atoms, 576 k-points): 38 s on 4 vCPUs (AMD EPYC).", "r²SCAN single point (12 atoms, 576 k-points): 52 s on 4 vCPUs (AMD EPYC).", "Together these used 16 vCPU-minutes."]}}